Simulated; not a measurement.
{"material": "amorphous Si₈₂Na₁₂Ca₆ oxide", "nominal_atomic_percent": {"Ca": 2.17, "Na": 4.35, "O": 63.77, "Si": 29.71}, "how_its_cells_were_made": "The learned potential PET-MAD-S 1.6 cooled 6 melts of about 99 atoms (starting temperature 3900 to 4400 K) at 86 to 97 K/ps, with its pressure corrected to DFT's, to 45% of their starting temperature, and then to 300 K in a few ps. VASP, in r²SCAN+rVV10 without spin, then relaxed each glass's atoms and volume at 0 K. Springs kept the hot anions from pairing. So fast a quench leaves more disorder than a real glass has, and the composition may really crystallise or unmix.", "cell": "Number 4 of 6. One cell's values scatter about the glass's.", "atoms_in_the_cell": {"Ca": 2, "Na": 4, "O": 62, "Si": 29}, "structure": {"method": "A learned potential's quench, last relaxed in r²SCAN+rVV10 by our DFT code.", "cubic_cell_side_angstrom": 11.22, "positions_angstrom": {"Ca": [[3.78, 3.76, 4.52], [0.27, 5.58, 0.16]], "Na": [[4.94, 2.2, 10.1], [2.3, 3.91, 8.69], [7.03, 9.05, 1.6], [2.5, 2.48, 1.13]], "O": [[9.52, 7.62, 5.55], [8.94, 4.39, 8.92], [0.4, 9.81, 1.64], [9.28, 4.0, 2.89], [3.6, 10.47, 2.38], [6.38, 2.73, 1.79], [5.75, 7.49, 2.76], [6.22, 0.05, 2.12], [10.35, 5.71, 7.13], [8.59, 10.13, 5.8], [8.98, 1.91, 9.99], [2.72, 2.08, 9.86], [1.61, 0.25, 8.34], [5.08, 9.86, 0.38], [1.82, 10.86, 10.85], [3.81, 8.41, 9.8], [10.75, 5.41, 4.57], [6.0, 10.44, 6.43], [11.1, 8.54, 7.93], [3.22, 7.9, 3.15], [10.53, 0.21, 11.12], [6.66, 5.34, 6.71], [4.91, 6.98, 7.92], [10.22, 6.66, 9.59], [0.34, 4.54, 9.31], [4.22, 5.36, 3.16], [3.54, 0.39, 6.57], [10.13, 9.51, 3.77], [5.25, 1.11, 4.79], [9.45, 4.04, 0.29], [6.27, 3.44, 4.94], [9.85, 6.27, 1.55], [7.66, 1.52, 3.7], [2.23, 7.31, 8.08], [0.16, 0.61, 3.34], [11.15, 8.93, 10.5], [1.91, 9.57, 6.63], [2.25, 4.73, 0.66], [8.78, 8.73, 9.21], [5.55, 7.27, 5.41], [4.88, 4.35, 0.32], [8.73, 4.01, 5.47], [1.59, 9.73, 3.93], [3.48, 5.77, 9.8], [4.03, 11.01, 9.43], [7.65, 8.49, 4.01], [4.29, 1.23, 0.75], [2.15, 2.36, 3.88], [0.87, 7.27, 5.86], [7.93, 10.98, 8.18], [4.03, 5.08, 6.29], [8.51, 1.22, 1.3], [8.01, 10.71, 10.74], [1.04, 0.8, 5.81], [4.14, 9.81, 4.76], [7.33, 5.83, 4.21], [7.34, 5.14, 1.38], [7.47, 1.36, 6.24], [10.86, 2.76, 4.69], [7.03, 3.49, 10.57], [4.02, 6.77, 0.93], [6.2, 9.39, 9.35]], "Si": [[0.83, 1.67, 4.41], [7.17, 1.38, 2.18], [3.13, 9.45, 3.54], [7.71, 9.92, 9.36], [9.02, 0.72, 11.08], [10.32, 5.25, 8.67], [6.56, 7.26, 4.15], [3.6, 5.39, 0.19], [1.27, 8.2, 7.13], [2.54, 0.54, 9.66], [3.63, 7.11, 8.88], [8.97, 4.98, 1.62], [8.63, 3.48, 10.21], [0.25, 10.23, 3.19], [6.38, 3.99, 0.77], [7.52, 11.0, 6.63], [4.71, 11.02, 5.63], [10.68, 6.5, 5.76], [5.19, 6.12, 6.56], [4.25, 6.8, 2.55], [6.69, 1.88, 4.93], [4.71, 11.11, 1.4], [10.32, 8.24, 9.3], [4.75, 9.69, 10.03], [9.01, 8.94, 4.79], [9.94, 4.02, 4.37], [1.98, 11.18, 6.81], [0.4, 10.26, 0.1], [7.28, 4.69, 5.37]]}}, "density": {"method": "The volume that VASP's r²SCAN+rVV10 gave after the learned potential's quench.", "known_error": "It was 4% from the measured density (root mean square) in 45 oxide glasses and dense films.", "g_per_cm3": 2.33}, "thermal_conductivity": {"method": "Calculated by the harmonic theory of Allen and Feldman, in r²SCAN+rVV10 without spin, by our plane-wave PAW DFT code. That relaxed the cell's atoms again at its volume, to 0.003 eV/Å, and found its force constants by perturbation theory, at 500 eV and Γ. They were interpolated to 4×4×4 wavevectors, with the long-ranged forces of the Born charges. A mode's diffusivity sums its couplings to the others by the heat flux, and we gave that sum's delta function a Gaussian's standard deviation of 1.5 meV, which is four spacings of the lower half of the modes. The modes have Bose–Einstein statistics, and the structure is frozen at every temperature. Anharmonicity, the long free paths of sound waves, any electrons' heat and a film's interfaces are left out.", "known_error": "It usually reads low, and it failed its check on films. For about 55 bulk oxide glasses at room temperature, it gave a median 0.8 of the measured value, and 0.65 to 1.1 for eight in ten. About a quarter of those were measured as diffusivities, which we multiplied by our own heat capacities. For 19 oxide and nitride films the median was 0.8 too, but that range was 0.5 to 1.6, and it predicted the changes between one laboratory's films no better than assuming none. In–Zn and In–Ga–Zn oxides read 0.45 to 0.75, and no oxide of Hf or Zr could be checked. Other temperatures are nearly unchecked, and the cold values can be much lower still, as Si₃N₄'s was at 100 K.", "at_300_k_w_per_m_k": 0.903, "along_x_y_and_z_at_300_k_w_per_m_k": [0.934, 0.893, 0.88], "by_temperature_w_per_m_k": {"100 K": 0.46, "150 K": 0.633, "200 K": 0.753, "250 K": 0.838, "300 K": 0.903, "400 K": 0.99, "500 K": 1.05, "600 K": 1.08}}, "dielectric_response": {"method": "Perturbation theory in r²SCAN+rVV10 by our DFT code, on a shifted 2×2×2 mesh, with the ions' part from the harmonic modes at Γ. One soft mode can dominate that part in a cell.", "known_error": "These weren't themselves checked against measurements. In 356 oxide cells both constants were a median 2% above those of a method in VASP, whose static constant erred by about 25% against measured oxides. That one was 1.6 to 1.8 times too high for five of nine films with much La or Zr, and only 0.4 to 0.6 of the four highest measured constants, those of Nb₂O₅, SrTa₂O₆, LaLuO₃ and a bismuth borate.", "electronic_dielectric_constant": 2.22, "static_dielectric_constant": 4.71, "mean_born_charges_e": {"Ca": 2.25, "Na": 1.09, "O": -1.63, "Si": 3.17}}, "run_times": ["r²SCAN+rVV10 relaxation, perturbation theory with a field and Allen–Feldman sums in our DFT code (97 atoms): 411 s on 16 vCPUs (AMD EPYC)."]}